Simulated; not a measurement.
{"formula": "La4O4S3", "space_group": "Amm2", "property": "electronic permittivity and Born charges", "method": {"name": "HSE06 perturbation theory, with the ions held, on the structure from r²SCAN", "program": "dft", "known_error": "In our tests of HSE06 on 19 crystals without moments, the electronic permittivity was typically 2% from the measured one, and at worst 35% too low."}, "notes": ["The indices and the reflectance, at normal incidence, hold well below the gap and above the vibrations, and the polarisability is by Clausius and Mossotti's relation. A single permittivity is a mean over directions, and the single index and the reflectance follow from the mean electronic permittivity. The principal indices are listed lowest first, and the birefringence is their spread.", "Tensors have x along a and y in the plane of a and b, and a Born tensor is that of the atom at its site's listed position, with a row for each direction of the field. An element's sites are numbered in the structure's order.", "The structure's stability wasn't tested in HSE06.", "The remaining notes are on the crystal's structure and ground state.", "The gap in r²SCAN is typically 20 to 30% too narrow, by our tests."], "structure": {"cell": {"a": 8.478, "b": 4.038, "c": 12.91}, "sites": [["La", "2a", 0, 0, 0], ["La", "2b", 0.5, 0, 0.0188], ["La", "4c", 0.2349, 0, 0.6938], ["O", "2a", 0, 0, 0.5921], ["O", "2b", 0.5, 0, 0.6209], ["O", "4c", 0.2435, 0, 0.0922], ["S", "2a", 0, 0, 0.3158], ["S", "4c", 0.3732, 0, 0.3573]], "relaxed_in": "r²SCAN", "starting_structure": "a calculated one, made by putting other elements into a structure from the Materials Project or the Crystallography Open Database and relaxing it with the learned potential PET-OMat"}, "values": {"electronic_permittivity": 5.0, "refractive_index": 2.24, "principal_refractive_indices": [2.097, 2.175, 2.421], "birefringence": 0.325, "reflectance_below_the_gap": 0.146, "electronic_polarisability_Å3_per_formula_unit": 30.1, "electronic_permittivity_tensor": [[5.86, 0, 0], [0, 4.73, 0], [0, 0, 4.4]], "born_charges_e": [{"site": "La1", "mean": 4.21, "tensor": [[4.03, 0, 0], [0, 4.51, 0], [0, 0, 4.09]]}, {"site": "La2", "mean": 3.93, "tensor": [[3.55, 0, 0], [0, 4.37, 0], [0, 0, 3.87]]}, {"site": "La3", "mean": 4.13, "tensor": [[4.3, 0, 0.07], [0, 4.4, 0], [-0.18, 0, 3.7]]}, {"site": "O1", "mean": -2.87, "tensor": [[-2.78, 0, 0], [0, -3.14, 0], [0, 0, -2.68]]}, {"site": "O2", "mean": -2.78, "tensor": [[-3.02, 0, 0], [0, -2.85, 0], [0, 0, -2.47]]}, {"site": "O3", "mean": -2.8, "tensor": [[-3.07, 0, 0.12], [0, -2.82, 0], [0.19, 0, -2.5]]}, {"site": "S1", "mean": -2.77, "tensor": [[-3.33, 0, 0], [0, -2.72, 0], [0, 0, -2.25]]}, {"site": "S2", "mean": -1.2, "tensor": [[-0.45, 0, -0.22], [0, -1.66, 0], [-0.24, 0, -1.48]]}]}, "ground_state": {"method": "r²SCAN", "program": "dft", "energy_above_hull_meV_per_atom": 1, "magnetic_order": "none"}, "run_times": {"this_property": ["HSE06 single point (11 atoms, 24 k-points): 18 s on 16 vCPUs (AMD EPYC).", "HSE06 DFPT permittivity and Born charges with their ground state (11 atoms, 24 k-points, further k-points of its own for the field's response): 84 s on 16 vCPUs (AMD EPYC).", "Together these used 27 vCPU-minutes."]}}